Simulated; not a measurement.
{"film": "amorphous In–Zn oxide (In:Zn = 1:5)", "defect": "a doubly ionised oxygen vacancy", "series": "Oxygen vacancies in whole cells of amorphous In–Ga–Zn oxides, from film to film", "method": "Plane-wave PAW DFT in our DFT code, at the one k-point (¼, ¼, ¼) and at the film's own fixed lattice. r²SCAN found the structures, with the middle of a smooth cutoff at 330 eV in the searches and then at 540 eV. HSE06, DD-PBE0 and HISS are single points at those structures, at 510 eV. DD-PBE0 has 1/ε∞ = 0.253 of exact exchange, by the film's calculated ε∞, and HISS is a double range-separated hybrid. An even number of electrons was relaxed without spin, and then tested for a lower magnetic state in r²SCAN, but not in the hybrids. \"HSE06, relaxed\" has each structure converged again in HSE06. The search alone was at the k-point (½, ½, ½). A site is named by the metals about its O in the perfect film. A vacancy's site is the O's place that is left over when all O are matched to those by the least movement. The vacancy was relaxed at every O, and again with each near O halfway into it. Further starts came from a learned potential, which relaxed nine hard shakes at every O, and annealed the 16 lowest sites for 16 ps at up to 900 K. The neutral vacancy was relaxed at every O and about the lowest ionised forms, with metals drawn together, but had no anneal of its own, which may raise the level. A neutral form counts only if it keeps its electrons, though one that gives them to the conduction band may lie lower. A minimum or a hop wasn't kept if its atoms that move over 0.5 Å (16 or more, for a neutral form) form a chain across the cell, and so join their own images. A glass can relax for good when it's disturbed. So at low or limiting minima the defect was undone and the film relaxed, and any gain of over 0.05 eV was added back there, and at each minimum that is nearer to that film than to the first. That test can miss a gain, so a low site may still owe some of its depth to one. It can also find a gain that a form hadn't taken, which puts that form too high. A vacancy's O was put back in its own place and in other holes, 24 of them for the lowest sites. A minimum's chain across the cell was counted from the first film. But once the search had ended, up to two refused minima of charge +2 were tested further, if they lay over 0.05 eV under the lowest and had no chain as counted from a film that had relaxed for good. Each was kept if it stayed that low after more tests for a gain, and also after allowing for its change against plain vacancies in a cell four times as large. A gain that those tests found was also added back at any kept minimum that is nearer to its film than to every earlier one. The table's energies are r²SCAN single points at 540 eV on the search's structures. An O's lowest minimum may also be one that the search for hops came upon, and the low sites were searched hardest. The cell's lowest were relaxed again at 540 eV. A linear fit of ours, of the hybrids' energies to interatomic distances, then picked any further minima of charge +2 that a hybrid might put under the lowest, and up to three of those were converged too. One was passed over if it lay in another relaxed film, or if its own or a neighbour's undoing showed a gain in r²SCAN, or by that fit one of over half its depth in a hybrid. No value is the fit's. A formation energy has the Fermi level at the same method's conduction edge, with the atoms at rest, counts O from ½O₂ and H from ½H₂, and has Kumagai and Oba's correction for a charge's images, as the mean over the cell's converged structures at that charge. The level is the Fermi level at which the lowest forms that were found at the two charges tie, wherever they lie in the cell. It's counted from that edge, so one in the gap is negative. Lengths, charges and harmonic wavenumbers are r²SCAN's. In, Ga and Zn count as bonded to O within 2.65, 2.35 and 2.5 Å, and to H within 2.45, 2.2 and 2.25. A bond to O is broken or made if it passes that by 0.15 Å on both sides.", "film's_making": "The film is modelled by 6 cubic, periodic and stoichiometric cells of 150 atoms, with no surface and no hydrogen of their own. A learned potential cooled each from a melt, at 30 K/ps from 1,900 to 700 K, at no pressure. Most compositions were cooled more slowly, but those like this one then tend to crystallise. 2 more of this film's cells were dropped for beginning to crystallise. r²SCAN relaxed the cells to zero pressure, though a cube keeps a shear stress of about 1 GPa, and aged them: it put a vacancy (neutral, and +2) or a proton at each O, or a hydride beside each metal atom, relaxed, undid that and relaxed again, and kept any form that was over 0.04 eV lower with no O–O or metal–metal bond. A wider search can still find lower ones. A sputtered or ALD film isn't made so, and its structure may differ.", "known_errors": "In six cells of different compositions, r²SCAN's search for the ionised vacancy went on with more starts at every O, about 65% more hops and a longer anneal at 1,000 K, which lowered the lowest site in two, by 0.05 and 0.15 eV (2 and 10% of the long-range barrier). None of those cells was of lowered density. A minimum that is nearer to several relaxed films than to the first takes the greatest of their gains, which may be too much. At the search's own sites every method takes r²SCAN's gain, which the lowest has in about a third of the cells. Some of a site's depth in a hybrid may be a gain of the film's that r²SCAN lacks. The remaining tests were of defects at single sites in such films. Forms in five compositions were relaxed again in cells eight times as large, in r²SCAN at the lower cutoff and with no new search. Some bare vacancies then gave their electrons to the band, and fell by 0.4 to 1.5 eV (30% of r²SCAN's gap or more), so the small cell can hold forms that a film wouldn't. They were all three neutral ones whose filled level lay within 0.3 eV of the conduction edge, three of 13 from there to 0.7, and seven of nine at +1 within 0.6, but none of 13 deeper forms. With electrons kept at the defect, 39 levels moved by 0.05 eV (root mean square; 4% of that gap), and 81 formation energies by 0.06, but 20 others, in which more than five atoms move over 0.5 Å, by 0.18 (15%). At the same structures, 16 r²SCAN levels differed in VASP by 0.04 eV, and 40 formation energies by 0.07 (root mean squares; 3 and 5% of the gap). From each method's conduction edge, 29 levels lay on average 0.57 eV higher in r²SCAN than in the RPA with G₀W₀'s edge, and 0.40 higher in HSE06 (19 and 14% of G₀W₀'s gap). DD-PBE0's and HISS's differed from the RPA's by 2 and 5% of it (root mean squares), though their gaps are 17% wider.", "lab_check": "We found no measured thermodynamic level or formation energy of this defect in an amorphous film, so those and their trends with composition are unchecked. In crystalline ZnO, each method makes the vacancy deep, with no stable +1 charge, as is observed. Its filled level's depth there was 32% (1.0 eV) less than its absorption peak's energy in HSE06, which misses our bar of 0.8 eV, and 9 to 11% less in DD-PBE0 and HISS. With no bar set, 53 neutral vacancies' filled levels in amorphous InGaZnO₄ were compared with the mean optical depths of states in two sorts of transistor, which were put down to vacancies only by comparison with DFT. On average HSE06's were 17 and 31% too shallow, DD-PBE0's 36 and 13% too deep, and HISS's within 15%. HSE06's gap of amorphous InGaZnO₄ is 21% under measured ones, and DD-PBE0's and HISS's are 8 to 9% over.", "cell": {"name": "cell 4", "atoms": "In12 Zn60 O78", "side_Å": 12.29, "film's_density_g/cm³": 5.92, "defects_per_cm³": "5e+20"}, "table_in_r²SCAN": {"columns": "the O that was taken out and its metals; after a plain relaxation, the O whose place is vacant, the furthest move of an atom in Å and the energy; and the energy of the lowest minimum that was found with the first O's place vacant. Energies are in eV, over the table's lowest.", "rows": ["72 In2Zn2 72 0.7 2.06 2.06", "73 In2Zn2 73 0.5 1.85 1.68", "74 In2Zn2 74 0.5 1.50 1.50", "75 Zn4 75 1.2 1.69 1.67", "76 InZn3 76 0.7 1.57 1.52", "77 InZn3 77 1.0 1.41 1.41", "78 InZn3 130 1.4 1.14 0.82", "79 InZn3 79 1.0 1.18 1.10", "80 InZn3 80 0.7 1.42 0.86", "81 InZn3 81 1.1 0.89 0.89", "82 Zn4 82 0.6 1.53 1.53", "83 Zn4 135 2.9 1.04 2.69", "84 Zn4 84 1.4 0.99 0.74", "85 Zn4 85 0.9 1.63 1.60", "86 InZn3 86 0.8 2.32 2.20", "87 Zn4 87 0.9 1.32 1.32", "88 InZn3 88 1.2 1.09 1.09", "89 InZn3 89 0.5 1.53 1.30", "90 Zn4 142 1.8 1.90 2.49", "91 InZn3 91 1.1 1.64 1.15", "92 InZn3 92 1.1 1.03 0.97", "93 InZn3 93 0.5 2.08 2.08", "94 InZn2 94 0.7 2.27 2.27", "95 In2Zn2 141 1.9 0.69 none", "96 Zn4 96 0.9 0.88 0.65", "97 In2Zn2 97 1.1 2.15 2.15", "98 Zn4 98 1.3 0.30 0.00", "99 InZn3 99 1.5 2.49 2.04", "100 In2Zn2 100 0.7 2.54 2.54", "101 Zn4 101 1.5 1.14 1.05", "102 InZn3 102 1.1 2.20 1.93", "103 Zn4 114 1.8 1.27 2.31", "104 Zn4 104 0.7 1.41 1.41", "105 In2Zn2 105 0.9 1.60 1.23", "106 Zn4 98 3.0 0.30 none", "107 In2Zn2 107 0.7 1.95 1.72", "108 Zn4 108 0.6 1.77 1.65", "109 Zn4 109 0.9 1.35 1.35", "110 Zn4 110 0.5 2.08 2.03", "111 Zn4 98 3.0 0.00 none", "112 Zn4 112 0.8 1.22 0.51", "113 Zn4 113 0.6 1.16 0.85", "114 In2Zn2 114 1.1 1.22 0.90", "115 Zn4 120 1.8 0.70 1.92", "116 Zn4 98 3.2 0.30 none", "117 InZn3 117 0.9 1.40 1.19", "118 In2Zn2 118 1.2 1.82 1.29", "119 InZn3 119 1.6 2.22 2.17", "120 InZn3 98 1.7 0.30 0.16", "121 Zn4 121 1.0 1.86 1.58", "122 Zn5 122 0.8 1.81 1.81", "123 In2Zn2 123 1.0 2.58 2.20", "124 InZn3 81 2.4 0.89 none", "125 In2Zn2 125 0.4 2.11 2.11", "126 In3Zn 126 0.8 2.62 2.62", "127 InZn3 127 1.0 1.37 1.30", "128 InZn2 128 0.9 1.37 1.35", "129 Zn4 129 1.3 1.10 0.85", "130 In3Zn 130 1.4 1.14 1.04", "131 Zn4 131 0.8 2.17 1.43", "132 Zn4 132 0.7 2.31 2.29", "133 In2Zn2 133 0.7 2.45 2.44", "134 InZn2 141 1.7 1.27 1.40", "135 Zn3 135 1.3 1.04 1.04", "136 Zn4 136 1.2 1.55 1.55", "137 Zn4 137 1.1 1.84 1.58", "138 Zn4 138 0.5 2.75 2.75", "139 InZn3 139 0.8 1.24 1.20", "140 InZn3 140 0.7 2.35 2.35", "141 InZn3 141 1.1 0.80 0.67", "142 Zn4 142 0.8 0.98 0.77", "143 Zn4 143 0.6 1.68 1.68", "144 InZn3 144 1.0 1.68 0.85", "145 Zn4 145 0.9 2.02 1.90", "146 InZn3 146 1.9 1.05 0.61", "147 In2Zn2 147 0.7 1.47 1.42", "148 InZn3 148 0.5 1.83 1.57", "149 Zn5 149 1.3 0.98 0.72"], "after_a_plain_relaxation": {"mean_eV": 1.51, "standard_deviation_eV": 0.6, "mean_by_metals_eV": {"Zn4": "1.36 at 31 sites", "InZn3": "1.48 at 25 sites", "InZn2": "1.64 at 3 sites", "In2Zn2": "1.86 at 14 sites"}}}, "cell's_gap_eV": {"r²SCAN": 0.86, "HSE06": 1.97, "DD-PBE0": 2.69, "HISS": 2.86, "HSE06, relaxed": 2.02}, "lowest_at_charge_+2": [{"site": "O 98 (Zn4)", "its_metals_in_the_perfect_film_(and_how_many_O_each_has)": "Zn at 1.88 Å (4 O), Zn at 2.01 Å (4 O), Zn at 2.06 Å (4 O), Zn at 2.09 Å (4 O)", "film's_change": {"furthest_move": "O by 1.29 Å", "move_over_0.5_Å": "1 O and 2 Zn", "bonds_broken": "2 Zn–O", "bonds_made": "1 Zn–O"}, "atoms_within_3.5_Å_xyz": "O 1.01 1.11 0.71; Zn 1.14 -0.86 1.28; Zn 1.27 1.42 -1.15; Zn -1.61 1.20 -1.46; Zn -0.60 1.85 1.58; O 0.02 0.69 -2.43; O -1.52 2.45 -0.09; O -0.16 -2.18 1.96; O 2.39 -1.77 -0.03; O -0.89 -2.46 -1.47; O -1.78 0.67 2.56; Zn -0.57 -3.26 0.28; Zn 2.51 -1.46 -1.86", "formation_energy_eV": {"r²SCAN": 1.53, "HSE06": 1.72, "DD-PBE0": 2.36, "HISS": 2.6, "HSE06, relaxed": 1.77}, "notes": ["Here or in a minimum beside it the film itself has relaxed for good, for which 0.07 eV, from the search, was added to every method's energy."]}, {"site": "O 98 (Zn4)", "its_metals_in_the_perfect_film_(and_how_many_O_each_has)": "Zn at 1.88 Å (4 O), Zn at 2.01 Å (4 O), Zn at 2.06 Å (4 O), Zn at 2.09 Å (4 O)", "film's_change": {"furthest_move": "O by 1.38 Å", "move_over_0.5_Å": "3 O and 1 Zn", "bonds_broken": "3 Zn–O", "bonds_made": "2 Zn–O"}, "atoms_within_3.5_Å_xyz": "O 0.82 1.04 0.73; Zn 1.11 -0.87 1.30; Zn 1.63 1.20 -1.08; Zn -1.41 1.18 -1.42; O 0.19 0.63 -2.38; Zn -0.70 1.87 1.60; O -1.54 2.48 -0.09; O -0.18 -2.19 1.99; O 2.37 -1.80 0.00; O -0.88 -2.49 -1.46; O -1.79 0.67 2.64; Zn -0.58 -3.26 0.30; O -2.64 -0.06 -2.19; Zn 2.54 -1.46 -1.83", "formation_energy_eV": {"r²SCAN": 1.65, "HSE06": 1.84, "DD-PBE0": 2.48, "HISS": 2.75, "HSE06, relaxed": 1.9}, "notes": ["Here or in a minimum beside it the film itself has relaxed for good, for which 0.07 eV, from the search, was added to every method's energy."]}, {"site": "O 98 (Zn4)", "its_metals_in_the_perfect_film_(and_how_many_O_each_has)": "Zn at 1.88 Å (4 O), Zn at 2.01 Å (4 O), Zn at 2.06 Å (4 O), Zn at 2.09 Å (4 O)", "film's_change": {"furthest_move": "O by 1.40 Å", "move_over_0.5_Å": "6 O and 4 Zn", "bonds_broken": "8 Zn–O", "bonds_made": "5 Zn–O"}, "atoms_within_3.5_Å_xyz": "O 0.77 0.98 0.66; Zn 1.11 -0.89 1.26; Zn -1.37 1.15 -1.40; Zn 1.69 1.01 -1.17; O 0.16 0.55 -2.42; Zn -0.67 1.88 1.63; O 2.37 -1.66 -0.17; O -1.60 2.42 -0.06; O -0.22 -2.18 1.99; O -0.88 -2.49 -1.41; O -1.83 0.71 2.66; Zn -0.56 -3.30 0.36; O -2.70 0.00 -2.14", "formation_energy_eV": {"r²SCAN": 1.67, "HSE06": 1.96, "DD-PBE0": 2.6, "HISS": 2.93, "HSE06, relaxed": 2.01}, "notes": ["Here or in a minimum beside it the film itself has relaxed for good, for which 0.07 eV, from the search, was added to every method's energy."]}], "lowest_at_charge_0,_from_205_starts": [{"site": "O 114 (In2Zn2)", "trapped_electrons": {"of_the_highest_filled_level": "In with 4 O has 16% (and gains 0.62 e), Zn with 3 O has 12% (and gains 0.32 e), Zn with 3 O has 5% (and gains 0.14 e)", "closest_of_those_metals": "Zn–Zn at 2.54 Å, against 2.68 in the perfect film"}, "film's_change": {"furthest_move": "O by 1.14 Å", "move_over_0.5_Å": "2 O and 2 Zn", "bonds_broken": "4 Zn–O", "bonds_made": "1 Zn–O"}, "atoms_within_3.5_Å_xyz": "Zn -1.20 0.31 1.01; In -0.24 1.04 -1.55; O 0.52 -0.84 1.64; Zn 1.22 0.96 1.46; In -0.68 -2.19 -0.70; O -2.39 -0.99 0.15; O -0.88 -0.95 -2.44; O 1.77 0.43 -2.22; Zn 2.12 -1.86 0.80; O 1.35 -2.73 -0.81; O -1.80 1.32 2.50; O 2.72 1.85 0.74; Zn 3.20 0.94 -0.94; Zn 2.42 -1.50 -2.00", "formation_energy_eV": {"r²SCAN": 2.99, "HSE06": 2.74, "DD-PBE0": 2.77, "HISS": 3.07, "HSE06, relaxed": 2.75}, "notes": ["Here, in r²SCAN, the highest filled level lies over the conduction edge or within 0.3 eV of it, so in a larger cell the band may take its electrons.", "Here or in a minimum beside it the film itself has relaxed for good, for which 0.05 eV, from the search, was added to every method's energy."]}, {"site": "O 77 (InZn3)", "trapped_electrons": {"of_the_highest_filled_level": "Zn with 2 O has 13% (and gains 0.51 e), In with 3 O has 11% (and gains 0.62 e)", "closest_of_those_metals": "Zn–In at 2.66 Å, against 3.30 in the perfect film"}, "film's_change": {"furthest_move": "Zn by 0.57 Å", "move_over_0.5_Å": "2 Zn", "bonds_broken": "3 Zn–O", "bonds_made": "1 Zn–O"}, "atoms_within_3.5_Å_xyz": "Zn -1.57 0.37 0.16; In 0.14 -1.23 1.43; Zn 1.70 1.65 0.54; Zn 1.01 -0.14 -2.33; O 1.61 1.51 -1.31; O 2.02 0.57 2.04; O -1.98 1.94 -0.96; O 2.01 -2.06 1.03; O -2.94 -0.67 -0.80; Zn -1.87 -1.90 -1.89; O -0.05 -1.87 -2.74; Zn -0.78 3.33 -0.40", "formation_energy_eV": {"r²SCAN": 3.07, "HSE06": 2.83, "DD-PBE0": 2.84, "HISS": 3.15, "HSE06, relaxed": 2.83}}, {"site": "O 77 (InZn3)", "trapped_electrons": {"of_the_highest_filled_level": "Zn with 2 O has 17% (and gains 0.52 e), In with 4 O has 14% (and gains 0.59 e)", "closest_of_those_metals": "Zn–In at 2.69 Å, against 3.30 in the perfect film"}, "film's_change": {"furthest_move": "Zn by 0.37 Å", "bonds_broken": "1 Zn–O"}, "atoms_within_3.5_Å_xyz": "Zn -1.55 0.43 0.14; In 0.23 -1.07 1.49; Zn 1.61 1.76 0.52; Zn 0.98 -0.16 -2.30; O 1.60 1.50 -1.32; O 1.93 0.60 2.00; O -2.02 2.00 -0.97; O 2.09 -1.96 1.04; O -2.92 -0.66 -0.79; Zn -1.90 -1.95 -1.85; O -0.09 -1.89 -2.72", "formation_energy_eV": {"r²SCAN": 3.07, "HSE06": 2.81, "DD-PBE0": 2.82, "HISS": 3.12, "HSE06, relaxed": 2.81}}], "level_(+2/0)_from_the_conduction_edge_eV": {"r²SCAN": 0.73, "HSE06": 0.51, "DD-PBE0": 0.2, "HISS": 0.24, "HSE06, relaxed": 0.49}, "methods_agree_on_its_sign": true, "notes": ["The defect was undone at 71 minima of charge +2, and gains of up to 0.60 eV were added back at 25 of all 480."], "run_times": ["rough r²SCAN relaxations of a search, in our DFT code, 102 runs (149 to 150 atoms): 9 to 50 s each on one H200.", "relaxations with a learned potential, and not DFT, 2 runs (149 atoms): 55 to 63 s each on one shared H100.", "anneals by molecular dynamics, and relaxations with a learned potential, and not DFT, 2 runs (149 atoms): 306 to 339 s each on one shared H100.", "r²SCAN single points at the search's sites, with the search for lower states, in our DFT code, 6 runs (149 atoms): 14 to 65 s each on one H200.", "r²SCAN relaxation and single point, in our DFT code, 12 runs (149 to 150 atoms): 10 to 18 s each on one H200.", "single points in HSE06, DD-PBE0, HISS, with the search for lower states, in our DFT code, 20 runs (149 to 150 atoms): 32 to 56 s each on one H200.", "HSE06 relaxation and single point, in our DFT code, 12 runs (149 to 150 atoms): 17 to 27 s each on one H200.", "single points in r²SCAN, HSE06, DD-PBE0, HISS, with the search for lower states, in our DFT code (150 atoms): 89 s on one H200.", "single points in HSE06, with the search for lower states, in our DFT code (150 atoms): 38 s on one H200.", "the whole cell's rough r²SCAN force constants, by finite differences, in our DFT code, 15 runs (149 atoms): 89 to 110 s each on one H200.", "r²SCAN saddle search and single point, in our DFT code, 8 runs (149 atoms): 11 to 14 s each on one H200.", "HSE06 saddle search and single point, in our DFT code, 8 runs (149 atoms): 20 to 24 s each on one H200.", "the molecule O₂ in each method, in our DFT code (2 atoms): 44 s on one H200.", "r²SCAN saddle search and single point, in our DFT code, 2 runs (149 atoms): 464 to 555 s each on 8 vCPUs (Intel Xeon).", "single points in HSE06, DD-PBE0, HISS, with the search for lower states, in our DFT code, 2 runs (149 atoms): 40 to 46 s each on one H100.", "HSE06 saddle search and single point, in our DFT code, 2 runs (149 atoms): 27 to 33 s each on one H100.", "the whole cell's rough r²SCAN force constants, by finite differences, in our DFT code, 2 runs (149 atoms): 105 to 116 s each on one H100."]}